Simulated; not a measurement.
{"property": "hyperfine couplings of a paramagnetic defect, as ESR and ENDOR would see them", "host": "orthorhombic Si₂N₂O", "formula": "Si2N2O", "defect": "F on a site of O next to O on a site of N", "symbol": "F_O–O_N", "charge": 1, "spin_S": "1/2", "method": "Every coupling is calculated by DFT, and not measured, in the plane-wave PAW program VASP 6.6.1 (a patched build), with the tensors as in Szász, Hornos, Marsman and Gali (Phys. Rev. B 88, 075202). Each is under its method's name: the screened hybrid HSE06; DD-PBE0, an unscreened hybrid with a share of 1/ε∞ = 0.311 of exact exchange (with ε∞ from r²SCAN in our DFT code); the meta-GGA r²SCAN; or the GGA PBEsol. With less exact exchange a trapped carrier tends to spread further. The cell has 160 sites, on r²SCAN's lattice from our DFT code, with the Γ point alone, a cutoff of 400 eV and the PAW files F, N, O and Si_GW. The starting structure and the spin came from an earlier search over sites, shapes and spins, in r²SCAN and HSE06 in our DFT code. HSE06 relaxed it at that spin, aiming at forces under 0.05 eV/Å. Each method was then made self-consistent at that one structure and spin, from HSE06's orbitals. The contact term includes VASP's perturbative term for the core's polarisation at F, N and O, which VASP finds with a GGA's potential in every method. It leaves out the frozen core's polarisation at Si. The calculation is scalar-relativistic, with no spin–orbit coupling, and so has no g shift and no orbital term. It has no vibrations either. Nuclear spins, moments and abundances are from EasySpin's table, after Stone (IAEA INDC(NDS)-0658 and 0650).", "lab_check": "For nuclei other than transition-metal guests' own, the method passed its check against 73 measured couplings of 45 centres: HSE06's median error in a coupling's size was 7%, with 65 within 30%. DD-PBE0's was 7%, r²SCAN's 10% and PBEsol's 19%. HSE06's median error in 16 measured quadrupole couplings' sizes was 8%, and 58 of 71 centres had the point group of their source's model. Signs weren't checked, and many of the measured values were read from abstracts or from others' tables. Another 8 measured centres have no finished calculation.", "known_error": "In tests in HSE06 on a few centres, the largest coupling of the atom with the most spin changed by up to 7% in a cell twice as large (5 centres, in SiC, AlN, Si₃N₄ and HfO₂), by up to 3% with a higher cutoff and finer grids (9 centres), and by under 1% when relaxed further (10). In the first two of those tests, weaker couplings changed by up to 11% and 6%. All of those were at the Γ point. For five more centres in smaller cells of InGaZnO₄, In₂O₃ and ZnO, three of them at a mean-value point, the higher cutoff and finer grids changed none by over 4%. In narrower gaps the spin reaches further, and the errors are larger: for Se⁺ in Si, in PBEsol, 512 sites on a mesh changed the nearest Si's coupling by about 20%, and a weaker one by over a factor of two. Each PAW file was tested on a few small radicals or free ions, against all-electron X2C in PySCF in the same functional, with the coupling's operator by our own code. Each isotope below has VASP's error in a for the worst test with s-like spin, and for the worst with pure p or d spin, whose a comes from polarisation alone, where there was such a test. Those errors are percentages of the all-electron HSE06 value, and a positive one lies on the side away from zero. With p or d spin, much of r²SCAN's and PBEsol's difference from HSE06 in a is this error in the core's treatment, so b and the atoms' spins compare the functionals more fairly. The field gradients weren't tested in that way. Quadrupole couplings of B, Zn, Ga, Ge and In may be somewhat off. Searching 61 defects again, with three times the random moves, found a lower state at 7 of their 183 stable charges (4%).", "definitions": "Couplings are for H = S·A·I, with the state's whole spin S, and include the sign of the isotope's magnetic moment. The isotropic part a is the contact term. The axial part b is half of the dipolar principal value of largest size, so an axial tensor has a + 2b along its axis and a − b across it. At g = 2, 28.0 MHz splits a line by 1 mT. Vzz is the electric field gradient's principal value of largest size, and η is |Vxx − Vyy|/|Vzz|. In the methods other than HSE06, b and Vzz are from the principal values whose axes lie nearest to HSE06's. An atom's spin is the net spin, in electrons, of all the space that is nearer to it than to any other atom, so a vacancy's is shared among its neighbours. The parts by angular momentum are those within its PAW sphere, which misses much of a diffuse orbital and can take in some of a neighbour's. Places are in Å from the defect's middle. They and the axes are in the Cartesian frame of the primitive cell below. A small v is a vacancy.", "notes": ["In the search this charge was never the lowest, at any Fermi level in the gap, so it would be seen only out of equilibrium, as after light or irradiation."], "structure_in_HSE06": {"in_words": "One F lies 0.70 Å from a 2-fold site of O, with 2 Si at 1.66 to 2.15 Å. One O lies on a 3-fold site of N, with 3 Si at 1.72 to 1.86 Å. Those two atoms are 3.64 Å apart.", "atoms_as_element_x_y_z_spin": ["F 1.27 -1.24 -0.42 0.12", "O -1.27 1.24 0.42 0.11", "Si 2.72 -0.43 -0.47 0.00", "Si -2.06 2.50 -0.44 0.01", "Si -0.70 1.32 2.05 0.01", "Si -0.69 -0.33 -0.38 0.56"]}, "spin_on_all_atoms_by_element": {"HSE06": {"F": 0.12, "N": 0.14, "O": 0.15, "Si": 0.59}, "DD-PBE0": {"F": 0.12, "N": 0.13, "O": 0.15, "Si": 0.6}, "r²SCAN": {"F": 0.12, "N": 0.13, "O": 0.15, "Si": 0.59}, "PBEsol": {"F": 0.12, "N": 0.15, "O": 0.15, "Si": 0.57}}, "isotopes": {"¹⁹F": {"I": "1/2", "γ/2π_MHz/T": 40.078, "natural_abundance_percent": 100.0, "tests_on_radicals": {"with s-like spin": {"all_electron_a_in_HSE06_MHz": 999, "VASP's_error_percent": {"HSE06": -1, "r²SCAN": 7, "PBEsol": 0}}, "with pure p spin": {"all_electron_a_in_HSE06_MHz": 153, "VASP's_error_percent": {"HSE06": 32, "r²SCAN": 205, "PBEsol": 59}}, "VASP's_error_in_b_in_HSE06_percent": 1}}, "¹⁷O": {"I": "5/2", "γ/2π_MHz/T": -5.774, "Q_barn": -0.0256, "natural_abundance_percent": 0.038, "tests_on_radicals": {"with s-like spin": {"all_electron_a_in_HSE06_MHz": -275, "VASP's_error_percent": {"HSE06": 3, "r²SCAN": 15, "PBEsol": 6}}, "with pure p spin": {"all_electron_a_in_HSE06_MHz": -58.8, "VASP's_error_percent": {"HSE06": 5, "r²SCAN": 69, "PBEsol": 19}}, "VASP's_error_in_b_in_HSE06_percent": 2}}, "²⁹Si": {"I": "1/2", "γ/2π_MHz/T": -8.465, "natural_abundance_percent": 4.6832, "tests_on_radicals": {"with s-like spin": {"all_electron_a_in_HSE06_MHz": -416, "VASP's_error_percent": {"HSE06": 1, "r²SCAN": -5, "PBEsol": 2}}, "with pure p spin": {"all_electron_a_in_HSE06_MHz": -145, "VASP's_error_percent": {"HSE06": 3, "r²SCAN": -15, "PBEsol": 8}}, "VASP's_error_in_b_in_HSE06_percent": -1}}, "¹⁴N": {"I": "1", "γ/2π_MHz/T": 3.078, "Q_barn": 0.02044, "natural_abundance_percent": 99.632, "tests_on_radicals": {"with s-like spin": {"all_electron_a_in_HSE06_MHz": 127, "VASP's_error_percent": {"HSE06": 2, "r²SCAN": 13, "PBEsol": 5}}, "with pure p spin": {"all_electron_a_in_HSE06_MHz": 26.2, "VASP's_error_percent": {"HSE06": 6, "r²SCAN": 67, "PBEsol": 22}}, "VASP's_error_in_b_in_HSE06_percent": 3}}}, "about_the_shells": "No symmetry was imposed on the runs. The approximate point group has those of the crystal's operations that keep the nearby atoms within 0.07 Å (0.2 Å in a flexible network, if its bonds match), and the main spins and their couplings within 15%, in HSE06 or on a mesh if one was run. Spins and tensors are averaged over it, since the supercell and its k-point often have less symmetry than the defect. Where they split like nuclei by more than that, the group found is too low. A shell is the nuclei of one element that lie about as far from the defect's middle and whose principal values match within about 5% of the largest, by symmetry or by chance. Its values are their mean, and its place, neighbours and axis are those of one of them. Only the defect's own atoms, those with the most spin and the most strongly coupled are given, and none that lies nearly as close to the defect's image in the next cell. The values are for one frozen structure, whose spin can be gathered on fewer atoms than ESR finds. A real centre that hops or tunnels between like distortions shows their average, and one on another of the host's sites may differ.", "approximate_point_group": "C1", "shells": [{"nucleus": "¹⁹F", "count": 1, "role": "the defect's own", "place_Å": "1.27 -1.24 -0.42", "from_the_nearest_atom_with_the_most_spin_Å": 2.15, "neighbours": "1 Si at 1.66 Å", "spin_on_each_atom": {"HSE06": 0.122, "DD-PBE0": 0.122, "r²SCAN": 0.122, "PBEsol": 0.124}, "spin_in_its_sphere_in_HSE06": {"s": 0.01, "p": 0.057}, "isotropic_a_MHz": {"HSE06": 970, "DD-PBE0": 984, "r²SCAN": 1012, "PBEsol": 927}, "core's_part_of_a_in_HSE06_MHz": -80.6, "axial_b_MHz": {"HSE06": 141, "DD-PBE0": 141, "r²SCAN": 144, "PBEsol": 139}, "principal_values_in_HSE06_MHz": [1251, 832, 827], "axis_of_b_in_HSE06": "-0.67 0.72 0.18"}, {"nucleus": "¹⁷O", "count": 1, "role": "the defect's own", "place_Å": "-1.27 1.24 0.42", "from_the_nearest_atom_with_the_most_spin_Å": 1.86, "neighbours": "3 Si at 1.72 to 1.86 Å", "spin_on_each_atom": {"HSE06": 0.108, "DD-PBE0": 0.108, "r²SCAN": 0.108, "PBEsol": 0.108}, "spin_in_its_sphere_in_HSE06": {"s": 0.017, "p": 0.06}, "isotropic_a_MHz": {"HSE06": -164, "DD-PBE0": -164, "r²SCAN": -169, "PBEsol": -168}, "core's_part_of_a_in_HSE06_MHz": 8.13, "axial_b_MHz": {"HSE06": -13.4, "DD-PBE0": -13.5, "r²SCAN": -13.6, "PBEsol": -12.7}, "principal_values_in_HSE06_MHz": [-191, -151, -150], "axis_of_b_in_HSE06": "0.73 -0.61 -0.30", "quadrupole_coupling_eQVzz/h_MHz": {"HSE06": 5.94, "DD-PBE0": 5.96, "r²SCAN": 5.75, "PBEsol": 5.66}, "η_in_HSE06": 0.29}, {"nucleus": "²⁹Si", "count": 1, "role": "the one with the most spin in HSE06", "place_Å": "-0.69 -0.33 -0.38", "neighbours": "2 N at 1.71 Å and 1 O at 1.86 Å", "spin_on_each_atom": {"HSE06": 0.555, "DD-PBE0": 0.56, "r²SCAN": 0.557, "PBEsol": 0.523}, "spin_in_its_sphere_in_HSE06": {"s": 0.147, "p": 0.164, "d": 0.007}, "isotropic_a_MHz": {"HSE06": -1382, "DD-PBE0": -1396, "r²SCAN": -1390, "PBEsol": -1313}, "axial_b_MHz": {"HSE06": -58.2, "DD-PBE0": -59.1, "r²SCAN": -57.6, "PBEsol": -52.8}, "principal_values_in_HSE06_MHz": [-1499, -1327, -1322], "axis_of_b_in_HSE06": "0.87 0.31 0.39"}, {"nucleus": "¹⁴N", "count": 1, "place_Å": "-1.07 -0.18 -2.04", "from_the_nearest_atom_with_the_most_spin_Å": 1.71, "neighbours": "3 Si at 1.71 to 1.74 Å", "spin_on_each_atom": {"HSE06": 0.046, "DD-PBE0": 0.046, "r²SCAN": 0.044, "PBEsol": 0.047}, "spin_in_its_sphere_in_HSE06": {"s": 0.007, "p": 0.026}, "isotropic_a_MHz": {"HSE06": 22.3, "DD-PBE0": 22.2, "r²SCAN": 23.1, "PBEsol": 22.8}, "core's_part_of_a_in_HSE06_MHz": -1.69, "axial_b_MHz": {"HSE06": 2.35, "DD-PBE0": 2.35, "r²SCAN": 2.3, "PBEsol": 2.29}, "principal_values_in_HSE06_MHz": [27.0, 20.0, 19.8], "axis_of_b_in_HSE06": "0.70 -0.04 0.72", "quadrupole_coupling_eQVzz/h_MHz": {"HSE06": -2.24, "DD-PBE0": -2.26, "r²SCAN": -2.13, "PBEsol": -2.08}, "η_in_HSE06": 0.31}, {"nucleus": "¹⁴N", "count": 1, "place_Å": "-1.60 -1.58 0.35", "from_the_nearest_atom_with_the_most_spin_Å": 1.71, "neighbours": "3 Si at 1.71 to 1.75 Å", "spin_on_each_atom": {"HSE06": 0.054, "DD-PBE0": 0.053, "r²SCAN": 0.051, "PBEsol": 0.055}, "spin_in_its_sphere_in_HSE06": {"s": 0.007, "p": 0.033}, "isotropic_a_MHz": {"HSE06": 20.9, "DD-PBE0": 20.9, "r²SCAN": 21.9, "PBEsol": 20.8}, "core's_part_of_a_in_HSE06_MHz": -2.26, "axial_b_MHz": {"HSE06": 2.82, "DD-PBE0": 2.82, "r²SCAN": 2.77, "PBEsol": 2.76}, "principal_values_in_HSE06_MHz": [26.5, 18.2, 18.0], "axis_of_b_in_HSE06": "0.90 0.43 -0.04", "quadrupole_coupling_eQVzz/h_MHz": {"HSE06": -2.15, "DD-PBE0": -2.17, "r²SCAN": -2.04, "PBEsol": -2.0}, "η_in_HSE06": 0.25}, {"nucleus": "¹⁷O", "count": 1, "place_Å": "-3.58 2.08 -0.19", "from_the_nearest_atom_with_the_most_spin_Å": 3.78, "neighbours": "2 Si at 1.60 to 1.63 Å", "spin_on_each_atom": {"HSE06": 0.003, "DD-PBE0": 0.003, "r²SCAN": 0.004, "PBEsol": 0.004}, "spin_in_its_sphere_in_HSE06": {"s": 0.001, "p": 0.002}, "isotropic_a_MHz": {"HSE06": -5.46, "DD-PBE0": -5.17, "r²SCAN": -6.28, "PBEsol": -7.09}, "core's_part_of_a_in_HSE06_MHz": 0.23, "axial_b_MHz": {"HSE06": -0.51, "DD-PBE0": -0.5, "r²SCAN": -0.56, "PBEsol": -0.58}, "principal_values_in_HSE06_MHz": [-6.48, -4.99, -4.91], "axis_of_b_in_HSE06": "0.81 -0.33 0.49", "quadrupole_coupling_eQVzz/h_MHz": {"HSE06": -5.19, "DD-PBE0": -5.22, "r²SCAN": -4.93, "PBEsol": -4.89}, "η_in_HSE06": 0.09}, {"nucleus": "¹⁷O", "count": 1, "place_Å": "0.87 1.61 2.09", "from_the_nearest_atom_with_the_most_spin_Å": 3.51, "neighbours": "2 Si at 1.60 to 1.64 Å", "spin_on_each_atom": {"HSE06": 0.019, "DD-PBE0": 0.019, "r²SCAN": 0.019, "PBEsol": 0.02}, "spin_in_its_sphere_in_HSE06": {"p": 0.006}, "isotropic_a_MHz": {"HSE06": -2.78, "DD-PBE0": -2.78, "r²SCAN": -3.21, "PBEsol": -3.15}, "core's_part_of_a_in_HSE06_MHz": 1.07, "axial_b_MHz": {"HSE06": -1.63, "DD-PBE0": -1.63, "r²SCAN": -1.87, "PBEsol": -1.65}, "principal_values_in_HSE06_MHz": [-6.05, -1.16, -1.14], "axis_of_b_in_HSE06": "0.20 0.65 0.73", "quadrupole_coupling_eQVzz/h_MHz": {"HSE06": -5.63, "DD-PBE0": -5.67, "r²SCAN": -5.38, "PBEsol": -5.32}, "η_in_HSE06": 0.1}, {"nucleus": "¹⁴N", "count": 1, "place_Å": "-1.06 -0.19 2.76", "from_the_nearest_atom_with_the_most_spin_Å": 3.16, "neighbours": "3 Si at 1.70 to 1.74 Å", "spin_on_each_atom": {"HSE06": 0.011, "DD-PBE0": 0.011, "r²SCAN": 0.011, "PBEsol": 0.012}, "spin_in_its_sphere_in_HSE06": {"s": 0.001, "p": 0.003}, "isotropic_a_MHz": {"HSE06": 2.02, "DD-PBE0": 1.98, "r²SCAN": 2.36, "PBEsol": 2.36}, "core's_part_of_a_in_HSE06_MHz": -0.21, "axial_b_MHz": {"HSE06": 0.41, "DD-PBE0": 0.41, "r²SCAN": 0.48, "PBEsol": 0.42}, "principal_values_in_HSE06_MHz": [2.85, 1.64, 1.59], "axis_of_b_in_HSE06": "-0.53 -0.05 0.85", "quadrupole_coupling_eQVzz/h_MHz": {"HSE06": -2.42, "DD-PBE0": -2.43, "r²SCAN": -2.31, "PBEsol": -2.26}, "η_in_HSE06": 0.07}], "agreement_between_methods": {"about": "Each is against HSE06. The overlap is 1 − Σ|s − s′|/Σ(|s| + |s′|) over all atoms, and is 1 where their spins are the same. The counts and the mean are over the shells above that have a principal value of 5 MHz or more in HSE06, and the mean is of the changes' sizes, in the principal value whose axis lies nearest to that of HSE06's largest.", "DD-PBE0": {"overlap_of_the_atoms'_spins": 1.0, "shells_with_the_same_sign_of_a": "7 of 7", "same_strongest_shell": true, "mean_change_in_the_largest_principal_value_percent": 1}, "r²SCAN": {"overlap_of_the_atoms'_spins": 0.99, "shells_with_the_same_sign_of_a": "7 of 7", "same_strongest_shell": true, "mean_change_in_the_largest_principal_value_percent": 6}, "PBEsol": {"overlap_of_the_atoms'_spins": 0.97, "shells_with_the_same_sign_of_a": "7 of 7", "same_strongest_shell": true, "mean_change_in_the_largest_principal_value_percent": 7}}, "host_crystal": {"space_group": "Cmc2_1", "primitive_cell_Å": ["0.0000 0.0000 4.8559", "4.4423 2.7505 0.0000", "-4.4423 2.7505 0.0000"], "supercell_matrix": [[-2, 2, 1], [-2, -2, -1], [0, -2, 1]], "nearest_image_Å": 13.5}, "run_times": ["a rough start in PBEsol or PBEsol+U, an HSE06 relaxation, and the couplings in HSE06 and then in the three other methods, in VASP (160 atoms): 3,908 s on 16 vCPUs (AMD EPYC)."]}